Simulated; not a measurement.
{"formula": "Mn2Co2RhIrAl2", "space_group": "P-4m2", "property": "magnetocrystalline anisotropy and orbital moments", "method": {"name": "r²SCAN with spin–orbit coupling, in the projected form, by second variation, summed by tetrahedra, without the spins' canting", "program": "dft", "known_error": "On 20 ferromagnetic metals in our tests, given their measured structures and orders, it had the measured easy direction for 16 and the anisotropy constant within a factor of two for 10, but another order can reverse its sign. r²SCAN has no unique form for spins that can tilt. On 60 random magnets with small cells, in the DFT code but with smearing, older PAW data and coarser k-meshes, the spin–orbit part in its multicollinear form, which we trust less, differed from the projected form's by a median of 21%, and had the other sign for 6."}, "notes": ["With so heavy an element, second variation can be a third off a self-consistent result.", "The anisotropy is for 0 K, and includes the dipolar energy. We haven't tested the orbital moments against measurements.", "An element's sites are numbered as they come in the structure.", "The remaining notes are on the crystal's structure and ground state.", "r²SCAN puts the magnetic metals Cr, Fe and Co too low in energy beside many of their compounds, so one that has been made can seem unstable, most of all where that element is among its competing phases.", "r²SCAN can give a metal moments that are too large, or that the real one lacks, and can choose the wrong order."], "values": {"anisotropy_constant_MJ_per_m3": -2.58, "anisotropy_energy_meV_per_magnetic_atom": -0.41, "easy_plane_at_right_angles_to": "c", "direction_is_clear_of_the_k_point_error": true, "field_that_turns_it_out_of_the_plane_T": 6.7, "spin_magnetisation_T": 0.97, "orbital_moments_μB": {"spins along c": {"Mn": 0.049, "Co1": 0.012, "Co2": 0.019, "Rh": -0.027, "Ir": -0.051, "Al": 0.005}, "spins along [110]": {"Mn": 0.048, "Co1": 0.015, "Co2": 0.018, "Rh": -0.011, "Ir": -0.074, "Al": 0.005}}}, "structure": {"cell": {"a": 4.152, "c": 5.868}, "sites": [["Mn", "2g", 0, 0.5, 0.2502], ["Co", "1a", 0, 0, 0], ["Co", "1c", 0.5, 0.5, 0.5], ["Rh", "1b", 0.5, 0.5, 0], ["Ir", "1d", 0, 0, 0.5], ["Al", "2g", 0, 0.5, 0.7524]], "relaxed_in": "r²SCAN", "starting_structure": "a calculated one from the Open Quantum Materials Database"}, "ground_state": {"method": "r²SCAN", "program": "dft", "energy_above_hull_meV_per_atom": 74, "magnetic_order": "ferromagnetic"}, "notes_on_the_results": {"notes": ["Spin–orbit coupling is added to the collinear state by second variation. In r²SCAN the spin moments within atomic spheres are Mn 3.24, Co1 1.14, Co2 1.21, Rh 0.23, Ir 0.08, Al −0.08 μB. The magnetic atoms are taken to be those of Mn, Co1 and Co2.", "The spins lie in the plane at right angles to c. Along c they cost 0.41 meV per magnetic atom more, so K = −2.58 MJ/m³, to within about 0.13 from the k-points and how they are summed.", "In meV per magnetic atom, the energy along [110] less that along c is made of −0.41 from spin–orbit coupling in second variation with smearing, +0.01 from removing the smearing and +0.00 from the dipolar fields between the atoms (without a sample's shape). Half the change in each element's spin–orbit energy is Mn +0.00, Co +0.01, Rh +0.15, Ir −0.57, Al +0.00. That splits what two elements cause together equally between them, and would add up to the first part if second order were exact.", "Orbital moments are means over a site's atoms, projected on orthogonalised (Löwdin) atomic orbitals, in second variation, and positive where parallel to the atom's spin.", "As a magnet it has no easy axis, and so no magnetic hardness.", "The dipolar part is summed over the spin density of the run without spin–orbit coupling. It leaves out each atom's field on itself, taking an atom to be all the points that lie nearest to it.", "In its projected form, r²SCAN sees the spin density only along the direction that is being tested, so a tilt of the spins away from that direction has no exchange field. Symmetry lets the spins cant when they lie along some of these directions. The projected form leaves out the energy of that canting, which can exceed the whole anisotropy, and reverse its sign.", "The finest k-mesh has 4,536 points. The directions' energies are summed on it by tetrahedra, which have no smearing but converge more slowly with the k-mesh. The density, the spin and orbital moments and the elements' shares have a Gaussian smearing of 0.1 eV. The PAW data and the cutoff, of 627 eV, are the defaults of the DFT code."]}, "run_times": {"this_property": ["r²SCAN single point (8 atoms, 567 k-points, spin-polarised): 31 s on 4 vCPUs (Intel Xeon).", "NumPy and SciPy, dipolar sum over the spin density: 4 s on 4 vCPUs (Intel Xeon).", "r²SCAN single point with force-theorem magnetic anisotropy, continued from the converged state (8 atoms, 567 k-points, 4,536-point k-mesh for the non-self-consistent bands, spin-polarised): 4.5 min on 4 vCPUs (Intel Xeon).", "Together these used 20 vCPU-minutes."]}}